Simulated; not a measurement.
{"material": "amorphous B₅₂H₂₃N₁₅Si₁₀ at 2.345 g/cm³", "family": "covalent amorphous films", "design": {"base": "B", "second": "Si", "second_percent": 10, "third": "H", "third_percent": 23, "fourth": "N", "fourth_percent": 15, "packing": 96}, "nominal_atomic_percent": {"B": 52.0, "H": 23.0, "N": 15.0, "Si": 10.0}, "method": "Learned potentials (NEPs) cooled 6 melts of about 120 atoms (starting temperature 3000 to 3300 K) at 6.6 to 7.3 K/ps, at the design's density. Of several coolings of each, the amorphous one of lowest energy was annealed by the learned potential PET-MAD. The amorphous ones were 6 from NEP89. r²SCAN+rVV10 then relaxed each glass's atoms at 0 K. Springs hindered gas molecules from forming while it was hot, and where there is Si they also hinder any O from bonding to C or H. The density is an input. So fast a quench leaves far more dangling bonds than a real film has, and the composition may really crystallise or unmix. VASP then calculated the cells in r²SCAN+rVV10 at one k-point, without spin. A cell counts as relaxed if no force is over 0.15 eV/Å. A learned potential proposes how the ions follow a strain or a field, and directions in which it slides are pinned. That can leave one cell's modulus a fifth too high. The moduli are Voigt's averages, an upper bound. Neighbours are counted within 0.4 Å of the sum of their covalent radii but not across four-membered rings, and their means are over the atoms other than hydrogen. The mean bond length averages each kind of bond's median, and leaves out bonds to hydrogen. The formation energy is from the elements' crystals and molecules, whose runs had their own cutoff and k-meshes, with no correction. The electrons' responses are plain r²SCAN's. The spectrum is of independent electrons on a finer mesh, with the empty bands raised by HSE06's shift. The index is at 633 nm, from ε∞ in a finite field, with that spectrum's dispersion. A defect's absorption can pull a cell's index below √ε∞.", "check_against_measurements": {"summary": "Against measurements on deposited films, at their measured densities, this method's mean error, and its root-mean-square error in a change, were: Young's modulus 15% high and 31% (9 cases, and 4 with no value); index 31% high and 76% (10 cases, and 7 with no value); dielectric constant κ 4% low and 23% (13 cases, and 1 with no value). Over amorphous materials of all sorts, they were 1% high and 2% for 50 bond lengths, and 1% high and 13% for 53 coordination numbers. The index did no better than predicting no change. No formation energy or thermal conductivity was compared.", "properties": {"Young's modulus": {"bar": "missed, with an error in a change of 31%, against a bar of 22% and 143% for predicting no change", "least_change_taken_as_resolved": "37%"}, "dielectric constant κ": {"bar": "missed, with an error in a change of 23%, against a bar of 15% and 40% for predicting no change", "least_change_taken_as_resolved": "27%"}, "mean bond length": {"bar": "missed, with an error in a change of 2.7% among films, against a bar of 2% and 22% for predicting no change", "least_change_taken_as_resolved": "4%"}, "mean coordination number": {"bar": "missed, with an error in a change of 13% (15% among films), against a bar of 10% and 69% for predicting no change", "least_change_taken_as_resolved": "17%"}}, "failed": {"refractive index": "an error in a change of 76%, against a bar of 3.5% and 18% for predicting no change"}}, "caution": "Some of these results are doubtful; see the notes after them.", "density_g_per_cm3": {"mean": 2.345, "standard_error": 0.0, "cells": 6}, "youngs_modulus_gpa": {"mean": 234.007, "standard_error": 5.907, "cells": 6}, "refractive_index": {"mean": 2.759, "standard_error": 0.115, "cells": 4}, "static_dielectric_constant": {"mean": 11.253, "standard_error": 0.646, "cells": 4}, "mean_coordination": {"mean": 4.904, "standard_error": 0.032, "cells": 6}, "mean_bond_length_angstrom": {"mean": 1.752, "standard_error": 0.004, "cells": 6}, "formation_energy_ev_per_atom": {"mean": -0.158, "standard_error": 0.008, "cells": 6}, "pressure_gpa": {"mean": 6.613, "standard_error": 0.628, "cells": 6}, "reuss_lower_bound_on_youngs_modulus_gpa": 220.163, "neighbours": {"B": {"B": {"number": 4.225, "median_distance_angstrom": 1.766}, "H": {"number": 0.416, "median_distance_angstrom": 1.195}, "N": {"number": 0.501, "median_distance_angstrom": 1.483}, "Si": {"number": 0.335, "median_distance_angstrom": 2.023}}, "H": {"B": {"number": 0.939, "median_distance_angstrom": 1.195}, "N": {"number": 0.121, "median_distance_angstrom": 1.028}, "Si": {"number": 0.127, "median_distance_angstrom": 1.58}}, "N": {"B": {"number": 1.731, "median_distance_angstrom": 1.483}, "H": {"number": 0.185, "median_distance_angstrom": 1.028}, "Si": {"number": 1.37, "median_distance_angstrom": 1.75}}, "Si": {"B": {"number": 1.736, "median_distance_angstrom": 2.023}, "H": {"number": 0.292, "median_distance_angstrom": 1.58}, "N": {"number": 2.056, "median_distance_angstrom": 1.75}, "Si": {"number": 0.278, "median_distance_angstrom": 2.321}}}, "notes_on_the_results": {"remarks": ["Cell 1's response to a field is kept, but is doubtful. Its gap in r²SCAN is under 0.25 eV on the spectrum's finer mesh, and defect levels often inflate such a cell's ε∞, which here is 8.5.", "Where a cell's gap on that mesh is over 0.25 eV, ε∞ is 7.4, 7.2, 7.7.", "HSE06's highest filled and lowest empty levels at Γ, which may be a defect's, lie 0.79, 1.50, 1.27, 0.95 eV apart in the cells. It puts the six levels on each side of the gap 0.60 eV further apart, on average, than r²SCAN does.", "The cells' own indices are 2.420, 2.783, 2.935, 2.891.", "These cells' mean spectrum absorbs at the index's wavelength (α is about 80,000 cm⁻¹), so that figure is the real part."]}, "run_times": ["melt and quenches on learned NEPs in LAMMPS, and an anneal on PET-MAD-S 1.6, 6 runs (118 to 122 atoms): 8,663 to 8,909 s each on 4 vCPUs (AMD EPYC).", "r²SCAN+rVV10 relaxation in VASP, 6 runs (118 to 122 atoms): 322 to 920 s each on 16 vCPUs (AMD EPYC, Intel Xeon).", "r²SCAN response to a field in VASP, 4 runs (118 to 122 atoms): 607 to 1,106 s each on 16 vCPUs (AMD EPYC, Intel Xeon).", "r²SCAN+rVV10 force constants in VASP, 4 runs (118 to 122 atoms): 364 to 807 s each on 16 vCPUs (AMD EPYC, Intel Xeon).", "r²SCAN+rVV10 elastic constants in VASP, 6 runs (118 to 122 atoms): 692 to 1,438 s each on 16 vCPUs (AMD EPYC, Intel Xeon).", "HSE06 levels in VASP, 4 runs (118 to 122 atoms): 55 to 100 s each on 16 vCPUs (AMD EPYC).", "r²SCAN optical spectrum in VASP, 4 runs (118 to 122 atoms): 211 to 409 s each on 16 vCPUs (AMD EPYC, Intel Xeon)."]}